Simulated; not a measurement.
{"formula": "Ta3Te2Se4", "space_group": "P-6m2", "property": "plasma frequency and Fermi velocity", "method": {"name": "r²SCAN+rVV10", "program": "The DFT code and BoltzTraP2 26.3.1", "known_error": "In our tests on 28 metals, its plasma frequencies missed the measured ones by 13% in the median and were mostly too high, most of all in the magnets Fe and FeSn, at 1.7 and 2.6 times the measured."}, "notes": ["BoltzTraP2 interpolated the bands from 210 irreducible k-points. The sums over the Fermi surface are at 300 K, without spin–orbit coupling. The plasma frequency is Drude's, unscreened. All electrons are taken to have one mean free path λ, which isn't calculated. Correlations that make electrons heavier are left out.", "These are the figures of the magnetic order that is given, and can change much with that order.", "The remaining notes are on the crystal's structure and ground state.", "The magnetic orders were compared without spin–orbit coupling, which is strong on Ta, and can change which is lowest.", "r²SCAN+rVV10 can give a metal moments that are too large, or that the real one lacks, and can choose the wrong order."], "caution": "The crystal's structure or ground state is in some doubt; see the notes after the results.", "structure": {"cell": {"a": 3.521, "c": 20.684}, "sites": [["Ta", "1a", 0, 0, 0], ["Ta", "2h", "1/3", "2/3", 0.3305], ["Te", "2h", "1/3", "2/3", 0.091], ["Se", "2g", 0, 0, 0.2509], ["Se", "2g", 0, 0, 0.41]], "relaxed_in": "r²SCAN+rVV10", "starting_structure": "a calculated one from the Alexandria database"}, "values": {"plasma_frequency_eV": 1.86, "rms_fermi_velocity_1e5_m_per_s": 2.64, "resistivity_times_mean_free_path_1e-16_ohm_m2": 40.8, "lowest_plasma_frequency_eV": 0.74, "highest_plasma_frequency_eV": 2.21, "resistivity_times_mean_free_path_along_best_axis_1e-16_ohm_m2": 28.8, "resistivity_times_mean_free_path_along_worst_axis_1e-16_ohm_m2": 246, "spin_polarisation_of_current_percent": -11}, "ground_state": {"method": "r²SCAN+rVV10", "program": "dft", "energy_above_hull_meV_per_atom": 45, "magnetic_order": "ferromagnetic", "kind_of_order_is_decided_in_this_method": false}, "notes_on_the_results": {"notes": ["The plasma frequency is 2.21 eV in the ab plane and 0.74 along c, with a root mean square of 1.86.", "The resistivity times λ is 28.8 × 10⁻¹⁶ Ω m² in the ab plane and 246 along c, with a harmonic mean of 40.8.", "The mean plasma frequency is 1.24 eV for the majority spin and 1.38 eV for the minority spin, which add in squares. In these sums the two spins have 0.16 and 0.31 states per eV and atom, with root-mean-square velocities of 3.06 and 2.41 × 10⁵ m/s. With one relaxation time, the current's spin polarisation is 11%, in favour of the minority spin.", "The remaining notes are on the crystal's structure and ground state.", "The crystal lies 45 meV per atom above another structure of this formula, one from our own calculations in space group C2/m.", "The magnetic order is undecided, since the lowest states are too close to rank with confidence.", "Spin–orbit coupling takes the ground state's density of states at the Fermi level from 0.47 to 0.66 per eV per atom. So large a change may come from a sharp peak, and is then unreliable."]}, "run_times": {"this_property": ["r²SCAN+rVV10 single point with band energies, 5 runs (9 atoms, 784 k-points, spin-polarised): from 29 s (bands at 42 k-points) to 64 s (bands at 320 k-points) on 16 vCPUs (AMD EPYC), summing to 4.1 min.", "BoltzTraP2, band interpolation and Boltzmann transport, 3 runs (9 atoms, 10 bands): from 4 s (210 irreducible k-points) to 5 s (120 irreducible k-points) on 4 vCPUs (AMD EPYC), summing to 14 s.", "Together these used 66 vCPU-minutes."]}}